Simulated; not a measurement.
{"formula": "Nb2V5Mo4", "space_group": "P-1", "property": "optical response and colour of a metal", "method": {"name": "r²SCAN", "program": "dft", "known_error": "In our tests on 21 metals, its reflectance near 633 nm missed the measured one by 4 percentage points in the median, but by 19 to 28 in copper, TiN and AuAl₂, and in an earlier test by 38 in VN."}, "notes": ["The spectrum is that of independent particles, without local fields or spin–orbit coupling. The free electrons' damping isn't calculated, but taken as 0.1 eV. The transitions between bands are smeared by 0.1 eV, and their lifetimes, which would smooth peaks and dips, are left out.", "A reflectance is a flat surface's at normal incidence, and the colour is that of its mirror reflection in daylight. They and ε are means over polarisations. The film is free-standing and has that mean ε, and the sunlight is AM1.5G. The sphere is far smaller than the wavelength, and a value for a range is a mean over photon energy. The dip is the lowest clear local minimum from 390 to 750 nm, and its place is only rough.", "The lowest plasmon is taken as the first energy at which ε₁ rises through zero with an ε₂ under 2, or under 5 if that zero is sharp. The strongest peak of energy loss can lie far higher. Over 8 eV ε₁ often grazes zero, so the plasmon can be many eV wide, and another zero could have counted. Its energy hasn't been tested against measurement."], "structure": {"cell": {"a": 2.743, "b": 6.641, "c": 9.158, "alpha": 92.29, "beta": 95.2, "gamma": 97.5}, "sites": [["Nb", "2i", 0.0874, 0.8152, 0.4502], ["V", "1a", 0, 0, 0], ["V", "2i", 0.381, 0.2707, 0.8263], ["V", "2i", 0.4446, 0.0868, 0.2597], ["Mo", "2i", 0.1868, 0.6421, 0.9141], ["Mo", "2i", 0.2621, 0.4499, 0.3544]], "relaxed_in": "r²SCAN", "starting_structure": "a calculated one from the Alexandria database"}, "values": {"unscreened_plasma_energy_of_free_electrons_eV": 5.56, "least_unscreened_plasma_energy_over_polarisations_eV": 4.97, "polarisation_of_plasmon_and_onset": "in the direction in which the crystal conducts best", "lowest_plasmon_eV": 10.92, "interband_onset_eV": null, "reflectance_percent": {"450 nm": 56, "550 nm": 60, "633 nm": 61, "650 nm": 62}, "permittivity_at_633_nm": {"ε1": -3.5, "ε2": 29}, "dip_in_reflectance": {"wavelength_nm": 410, "reflectance_percent": 55}, "interband_ε2": {"0.5 eV": 123, "0.75 eV": 58, "1 eV": 38, "1.25 eV": 33, "1.5 eV": 31, "2 eV": 28, "3 eV": 22, "5 eV": 14}, "plasmonic_quality_−ε1/ε2_at_633_nm": 0.12, "colour_CIELAB": {"L*": 82, "a*": 0, "b*": 3, "C*": 3}, "sunlight_absorbed_by_an_opaque_piece_percent": 33, "daylight_through_a_10_nm_film_percent": 15, "width_of_hyperbolic_range_eV": 0.0, "absorption_of_a_small_sphere_in_water_um2_per_um3": {"400 to 700 nm": 11, "700 to 1350 nm": 3.8}, "mean_interband_ε2_from_800_to_2500_nm": 49}, "ground_state": {"method": "r²SCAN", "program": "dft", "energy_above_hull_meV_per_atom": 72, "magnetic_order": "none"}, "notes_on_the_results": {"notes": ["The free electrons' plasma energy is 5.56 eV (6.1 at 15° from a, 5.6 at 22° from b and 5.0 nearly perpendicular to the ab plane). The plasmon is given for light polarised in the direction in which the crystal conducts best. That polarisation's ε₁ first rises through zero at 3.07 eV, but with an ε₂ of 22 that is too damped to count as a plasmon. The lowest zero that is sharp, or has little loss, is the plasmon at 10.92 eV.", "For light polarised in the direction in which the crystal conducts best, the ε₂ of the transitions between bands is already over 1 at 0.3 eV, the lowest energy that is looked at, so no onset is given. A clear window, in which it stays under 1 just above the plasmon, is looked for only where the plasmon lies under 5 eV.", "At 633 nm, depending on the polarisation, the reflectance runs from 60 to 63%, a contrast of 3 points.", "The absorption of a small sphere of it in water has no strong, clear peak between 0.5 and 5 eV, but rises to 29 μm² per μm³ by 5 eV. The sphere's plasmon needs ε₁ near −3.5 and a small ε₂.", "From 2.62 eV to 3.45 eV, ε₁ is negative for one polarisation and positive for another. But to count as hyperbolic it has to be larger in size than ε₂ in both, and no such range is 0.05 eV wide. Within that stretch it comes nearest at 3.34 eV, where ε is −0.81 + 23i at 4° from a and 0.88 + 24i nearly perpendicular to the ab plane."]}, "run_times": {"this_property": ["r²SCAN single point with independent-particle optics (11 atoms, 390 k-points, 195-point k-mesh for the optics, 183 bands, k·p interpolation between the k-points): 85 s on 16 vCPUs (AMD EPYC)."]}}